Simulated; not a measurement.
{"formula": "Hf4Ni4Si7", "space_group": "I4/mmm", "property": "optical response and colour of a metal", "method": {"name": "r²SCAN", "program": "dft", "known_error": "In our tests on 21 metals, its reflectance near 633 nm missed the measured one by 4 percentage points in the median, but by 19 to 28 in copper, TiN and AuAl₂, and in an earlier test by 38 in VN."}, "notes": ["The spectrum is that of independent particles, without local fields or spin–orbit coupling. The free electrons' damping isn't calculated, but taken as 0.1 eV. The transitions between bands are smeared by 0.1 eV, and their lifetimes, which would smooth peaks and dips, are left out.", "A reflectance is a flat surface's at normal incidence, and the colour is that of its mirror reflection in daylight. They and ε are means over polarisations. The film is free-standing and has that mean ε, and the sunlight is AM1.5G. The sphere is far smaller than the wavelength, and a value for a range is a mean over photon energy.", "The lowest plasmon is taken as the first energy at which ε₁ rises through zero with an ε₂ under 2, or under 5 if that zero is sharp. The strongest peak of energy loss can lie far higher. Over 8 eV ε₁ often grazes zero, so the plasmon can be many eV wide, and another zero could have counted. Its energy hasn't been tested against measurement."], "structure": {"cell": {"a": 12.81, "c": 5.072}, "sites": [["Hf", "8h", 0.3631, 0.3631, 0], ["Hf", "8i", 0.1949, 0, 0], ["Ni", "16k", 0.1471, 0.6471, 0.25], ["Si", "4e", 0, 0, 0.2499], ["Si", "8h", 0.2092, 0.2092, 0], ["Si", "8i", 0.4087, 0, 0], ["Si", "8j", 0.2024, 0.5, 0]], "relaxed_in": "r²SCAN", "starting_structure": "a calculated one from the Materials Project"}, "values": {"unscreened_plasma_energy_of_free_electrons_eV": 2.49, "least_unscreened_plasma_energy_over_polarisations_eV": 2.1, "polarisation_of_plasmon_and_onset": "along c", "lowest_plasmon_eV": 20.67, "interband_onset_eV": null, "reflectance_percent": {"450 nm": 47, "550 nm": 45, "633 nm": 50, "650 nm": 50}, "permittivity_at_633_nm": {"ε1": 3.6, "ε2": 19}, "interband_ε2": {"0.5 eV": 58, "0.75 eV": 43, "1 eV": 34, "1.25 eV": 25, "1.5 eV": 23, "2 eV": 18, "3 eV": 15, "5 eV": 14}, "colour_CIELAB": {"L*": 74, "a*": 3, "b*": -1, "C*": 3}, "sunlight_absorbed_by_an_opaque_piece_percent": 47, "daylight_through_a_10_nm_film_percent": 27, "width_of_hyperbolic_range_eV": 0.0, "absorption_of_a_small_sphere_in_water_um2_per_um3": {"400 to 700 nm": 13, "700 to 1350 nm": 5.4}, "mean_interband_ε2_from_800_to_2500_nm": 34}, "ground_state": {"method": "r²SCAN", "program": "dft", "energy_above_hull_meV_per_atom": 11, "magnetic_order": "none"}, "notes_on_the_results": {"notes": ["The free electrons' plasma energy is 2.49 eV (2.1 across c and 3.1 along c). The plasmon is given for light polarised along c, where the crystal conducts best. That polarisation's ε₁ first rises through zero at 1.44 eV, but with an ε₂ of 19 that is too damped to count as a plasmon. The lowest zero that is sharp, or has little loss, is the plasmon at 20.67 eV.", "For light polarised along c, the ε₂ of the transitions between bands is already over 1 at 0.3 eV, the lowest energy that is looked at, so no onset is given. A clear window, in which it stays under 1 just above the plasmon, is looked for only where the plasmon lies under 5 eV.", "At 633 nm, depending on the polarisation, it reflects 52% across c and 46% along c, a contrast of 5 points by the unrounded values.", "The absorption of a small sphere of it in water has no strong, clear peak between 0.5 and 5 eV, but rises to 34 μm² per μm³ by 5 eV. The sphere's plasmon needs ε₁ near −3.5 and a small ε₂.", "From 0.53 eV to 1.44 eV, ε₁ is negative for one polarisation and positive for another, and that is the widest of several such stretches. But to count as hyperbolic it has to be larger in size than ε₂ in both, and no such range is 0.05 eV wide. Within that stretch it comes nearest at 0.68 eV, where ε is 11 + 43i across c and −20 + 51i along c."]}, "run_times": {"this_property": ["r²SCAN single point with independent-particle optics (30 atoms, 160 k-points, 209 empty bands): 59 min on 16 vCPUs (AMD EPYC)."]}}